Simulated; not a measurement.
{"property": "capture of carriers at a defect's level", "host": "zinc-blende InP", "formula": "InP", "space_group": "F-43m", "defect": "Ag on a site of In", "symbol": "Ag_In", "level": "(0/-1)", "series": ["Capture at the levels of Ag_In in zinc-blende InP", "Capture at the (0/-1) level of Ag_In in zinc-blende InP, alone and with a neighbouring defect", "Capture at the (0/-1) level of defects on a site of In in zinc-blende InP", "Capture at the (0/-1) level of Ag on a cation's site, in several hosts"], "method": "Every value is calculated by DFT, and not measured, in our plane-wave PAW DFT code. Each is under its method's name: the screened hybrid HSE06; DD-r²SCAN, which is r²SCAN with a share of 1/ε∞ = 0.103 of unscreened exact exchange; the middle-range hybrid HISS; or plain r²SCAN, whose gap is too narrow. The cell has 216 sites, on r²SCAN's lattice, with one mean-value k-point and smooth cutoffs centred on 330 eV (HSE06 and HISS) and 420 eV (DD-r²SCAN and r²SCAN). Each charge's start came from a search of many sites, shapes and spins in r²SCAN and HSE06. HSE06 relaxed those starts. To find two states that a downhill path joins, one charge's structure is then given the other charge and relaxed. Each method relaxed both states at those spins, and followed each along the line through the minima, with closed shells kept unpolarised. Lower electronic states were searched for at both minima's structures, and not at the other points. The points take a looser SCF tolerance than the default, which moved a test's energy by under 0.2 meV. Where the carrier leaves its orbital on the defect, the difference of the two curves is extended as a straight line. Levels have Kumagai and Oba's correction (Phys. Rev. B 89, 195205), and count from that method's own band edges. The ions beyond the cell are added, as a second vibration that a point charge displaces, to the relaxation energies, Huang–Rhys factors, light, barriers and cross-sections. Cross-sections follow Alkauskas, Yan and Van de Walle (Phys. Rev. B 90, 075202), on each method's anharmonic curves. All take HSE06's electron–phonon coupling with the bands within 26 meV of the edge, uncorrected for the cell's charge, and a point charge's Sommerfeld factor at HSE06's harmonic mean mass. That analysis is by our own code. There is no spin–orbit coupling, dispersion term, vibrational entropy or narrowing of the gap by vibrations.", "lab_check": {"result": "This kind missed most of the marks that were set before it was compared with measurements. Only its levels passed. The figures are HSE06's, mostly for Si, Ge and GaN, and no gate oxide or silicon nitride was checked.", "levels": "Passed in HSE06 and DD-r²SCAN, and missed in the other two. 55 of 57 were found, and missed by 0.13 eV on average (10% of the gap), and by up to 0.67. DD-r²SCAN's missed by 0.13, HISS's by 0.18 and r²SCAN's by 0.28. Differences within a host missed by 0.14 eV, which is 90% of their mean size, though those over 0.2 eV had the right sign in 93% of pairs. The only three in oxides (Ga₂O₃ and ZnO) were all about 0.4 eV too shallow (34 to 71% of their depth). HSE06's gaps of GaN and AlN are 8% too narrow, and the other hybrids' 5 to 16% too wide. Oxides' gaps may be further off.", "relaxation_energies": "Missed. 20 were too large by 0.17 eV on average (53% of the measured mean), as an offset and not a factor, and the other hybrids' were larger still. In GaN about 0.07 eV of that comes from how the measured ones are defined. Changes within a host were good to 28%, and those over 0.1 eV had the right sign in 96% of pairs. Ten phonon energies were 37% too low, largely as they leave out the ions beyond the cell.", "light": "Missed. All 16 energies were too low, by 0.45 eV on average (17%; DD-r²SCAN's missed by 12% and HISS's by 11%) and by up to 1.3 in ZnO, though changes over 0.2 eV within a host all had the right sign. Ten widths in GaN were within 11% on average, but their order was unreliable.", "cross_sections": "Missed badly. 30 of 44 got a value. The 16 that release under three times their relaxation energy were off by a median factor of 10, and by up to 10⁵. The other 14 were off by a median factor of about 6,000, and by up to 10¹⁰ or more, nearly all too low, as were all 7 at attractive centres.", "barriers": "Missed. The cross-sections' own had a value for only 11, which missed by 0.02 eV on average, or as much as their size. Of the 16 classical barriers on the curves, 8 were under 0.1 eV, and the rest were 0.12 to 2.3 eV. So a high barrier or a small cross-section here doesn't show that the real capture is slow."}, "known_error": "A random sample, of 69 levels of 25 defects, was repeated in HSE06 in a cell about twice as large, at one k-point. In gaps over 2 eV the levels moved by 0.3% of the gap on average, the relaxation energies by 1.5% of their mean and the barriers by 5% of theirs. In narrower gaps those were 1.3%, 7% and 27%, the last mostly in a few cases. Cross-sections typically moved under twofold, but at worst by over 10⁵ (in Ge). By the later, fuller set of those repeats, about one in nine distances between the minima, and one in seven Huang–Rhys factors, moved by 10% or more. Searching 26 crossings in all coordinates changed their barriers by about 20% of their mean, and lowered 5 by over 0.1 eV. In a small cell, VASP's HSE06 repeated 172 sums of the two relaxation energies to 0.3% of their mean in the wider gaps, and to 0.5% in the narrower. In one more it ended in another electronic state, and was 55% higher. A barrier that rests on an extended curve is rough. Searching 47 defects again, with three times the random moves, found a state that was over 0.1 eV lower at 5 of their 154 stable charges (3%), all in oxides.", "definitions": "Q is the mass-weighted distance along the straight line from the higher charge's minimum (x = 0) to the lower's (x = 1). A charge's relaxation energy is its energy at the other's structure above its own minimum. Its phonon energy is from the cell's curvature along Q about that minimum, and its Huang–Rhys factor counts the phonons in its relaxation. A barrier on the curves is the least classical energy at which the two states meet, with the carrier at its band's edge. Tunnelling or a crossing off the line can make a real activation energy far lower, and a repulsive centre's field adds to it. Marcus's is (released − λ)²/4λ, for the mean relaxation energy λ, where the two are within twofold. A capture is inverted if it releases more than the final charge's relaxation energy. Light's energies are vertical ones, between the level and that band's edge. They're given where they lie in the gap and both charges keep the carrier on the defect, and don't show that it glows. A width is at half height, for a Gaussian. It takes one vibration along the line for all those in the cell, and so is narrower than they would give wherever soft and stiff ones both take part. A cross-section is for direct capture by many phonons alone, into one final structure, and is the coefficient over √(3kT/m), with the density-of-states mass. It leaves out capture through excited or hydrogen-like states, other vibrations, Auger capture and light, so a real one can be far larger. The carrier is taken to be in its band, though many oxides trap holes by themselves. A host's atom between the sites, with an empty site beside it, has sometimes just swung aside by about 1 Å, with its bonds whole. A small v is a vacancy.", "notes_with_values_in_HSE06_unless_they_name_another_method": ["Some of these results are doubtful; see the notes after them."], "band_gap_eV": {"HSE06": 1.35, "DD-r²SCAN": 1.48, "HISS": 1.73, "r²SCAN": 1.03}, "level_above_valence_band_eV": {"HSE06": 0.34, "DD-r²SCAN": 0.4, "HISS": 0.43, "r²SCAN": 0.25}, "distance_between_the_minima_u½Å": {"HSE06": 2.28, "DD-r²SCAN": 2.2, "HISS": 2.56, "r²SCAN": 1.93}, "longest_move_of_an_atom_Å": {"HSE06": 0.07, "DD-r²SCAN": 0.07, "HISS": 0.07, "r²SCAN": 0.07}, "part_of_each_relaxation_energy_from_ions_beyond_the_cell_eV": 0.03, "states": [{"charge": 0, "net_spin_μB": 2, "structure_in_HSE06": "One Ag lies on a 4-fold site of In, with 4 P at 2.47 to 2.53 Å.", "relaxation_energy_eV": {"HSE06": 0.11, "DD-r²SCAN": 0.1, "HISS": 0.14, "r²SCAN": 0.07}, "phonon_energy_meV": {"HSE06": 11, "DD-r²SCAN": 11, "HISS": 12, "r²SCAN": 10}, "Huang_Rhys_factor": {"HSE06": 7.6, "DD-r²SCAN": 7.0, "HISS": 10.0, "r²SCAN": 5.1}}, {"charge": -1, "net_spin_μB": 1, "structure_in_HSE06": "One Ag lies on a 4-fold site of In, with 4 P at 2.49 to 2.53 Å.", "relaxation_energy_eV": {"HSE06": 0.12, "DD-r²SCAN": 0.11, "HISS": 0.17, "r²SCAN": 0.08}, "phonon_energy_meV": {"HSE06": 12, "DD-r²SCAN": 12, "HISS": 14, "r²SCAN": 11}, "Huang_Rhys_factor": {"HSE06": 8.3, "DD-r²SCAN": 7.6, "HISS": 11.0, "r²SCAN": 5.6}}], "electron_capture": {"reaction": "Ag_In(0) + e⁻ → Ag_In(-1)", "centre": "neutral", "energy_released_eV": {"HSE06": 1.01, "DD-r²SCAN": 1.08, "HISS": 1.3, "r²SCAN": 0.78}, "barrier_rests_on_an_extended_curve_in": "HSE06, DD-r²SCAN, HISS and r²SCAN", "barrier_on_the_curves_eV": {"HSE06": 1.44, "DD-r²SCAN": 1.85, "HISS": 1.61, "r²SCAN": 1.42}, "Marcus's_barrier_eV": {"HSE06": 1.75, "DD-r²SCAN": 2.23, "HISS": 2.11, "r²SCAN": 1.54}, "emitted_light_eV": {"HSE06": 0.89, "DD-r²SCAN": 0.97, "HISS": 1.13, "r²SCAN": 0.69}, "its_width_at_0_K_eV": {"HSE06": 0.12, "DD-r²SCAN": 0.11, "HISS": 0.13, "r²SCAN": 0.1}, "absorbed_light_that_frees_the_carrier_eV": {"HSE06": 1.12, "DD-r²SCAN": 1.18, "HISS": 1.45, "r²SCAN": 0.85}, "doubts_on_the_cross_section": "In HSE06 the capture releases over three times its relaxation energy, where one vibration gives far too little, and other routes usually take over. The coupling along the line is very weak, as it is where symmetry forbids it, so other vibrations, or a band just past the edge, may carry the capture. The coupling is that of one of several orbitals of nearly the same energy, so the carrier's own may differ.", "direct_multiphonon_cross_section_at_300_K_cm²": {"HSE06": "under 1e-24", "DD-r²SCAN": "under 1e-24", "HISS": "under 1e-24", "r²SCAN": "under 1e-24"}, "in_HSE06": {"coupling_eV_per_u½Å": 0.0, "coupling_taken_at": "Ag_In(-1)", "Sommerfeld_factor_at_300_K": 1.0}}, "hole_capture": {"reaction": "Ag_In(-1) + h⁺ → Ag_In(0)", "centre": "attractive", "energy_released_eV": {"HSE06": 0.34, "DD-r²SCAN": 0.4, "HISS": 0.43, "r²SCAN": 0.25}, "barrier_rests_on_an_extended_curve_in": "HSE06, DD-r²SCAN, HISS and r²SCAN", "barrier_on_the_curves_eV": {"HSE06": 0.15, "DD-r²SCAN": 0.27, "HISS": 0.17, "r²SCAN": 0.13}, "Marcus's_barrier_eV": {"HSE06": 0.11, "DD-r²SCAN": 0.21, "HISS": 0.12, "r²SCAN": 0.1}, "emitted_light_eV": {"HSE06": 0.23, "DD-r²SCAN": 0.3, "HISS": 0.28, "r²SCAN": 0.18}, "its_width_at_0_K_eV": {"HSE06": 0.1, "DD-r²SCAN": 0.1, "HISS": 0.12, "r²SCAN": 0.09}, "absorbed_light_that_frees_the_carrier_eV": {"HSE06": 0.46, "DD-r²SCAN": 0.51, "HISS": 0.59, "r²SCAN": 0.34}, "doubts_on_the_cross_section": "In HSE06 the capture releases over three times its relaxation energy, where one vibration gives far too little, and other routes usually take over. The coupling is that of one of several orbitals of nearly the same energy, so the carrier's own may differ. An attractive centre often captures much faster through its hydrogen-like states.", "direct_multiphonon_cross_section_at_300_K_cm²": {"HSE06": 5.6e-15, "DD-r²SCAN": 3.2e-16, "HISS": 3e-15, "r²SCAN": 1.1e-14}, "its_range_among_the_hybrids_in_decades": 1.2, "in_HSE06": {"coupling_eV_per_u½Å": 0.018, "coupling_taken_at": "Ag_In(0)", "Sommerfeld_factor_at_300_K": 5.4, "coefficient_at_300_K_cm³_per_s": 8e-08, "cross_section_cm²": {"150 K": 1.8e-15, "450 K": 1.1e-14}, "its_activation_energy_near_300_K_eV": 0.05}}, "agreement_between_methods": {"the_level_lies": {"in the gap's lower half": "HSE06, DD-r²SCAN, HISS and r²SCAN"}, "the_lower_barrier_on_the_curves_is": {"the hole's": "HSE06, DD-r²SCAN, HISS and r²SCAN"}, "the_electron's_capture_is": {"inverted": "HSE06, DD-r²SCAN, HISS and r²SCAN"}, "the_hole's_capture_is": {"inverted": "HSE06, DD-r²SCAN, HISS and r²SCAN"}, "range_of_λ_among_the_hybrids_as_percent_of_its_mean": 40}, "atoms_in_HSE06": {"orbital_that_takes_the_carrier": "By Löwdin's projections at x = 0.5 and one k-point, which can make like atoms differ, it has 21% on P2 (mostly p), 20% on P4 (mostly p) and 9% on Ag1 (mostly d), and 15% on the half of the atoms that is furthest from the defect.", "bonds_and_near_distances_that_change_most_Å_from_0_to_-1": ["In2–P2 2.566 → 2.513", "In3–P4 2.566 → 2.514", "P4–Ag1 2.525 → 2.494", "P2–Ag1 2.523 → 2.494", "P1–Ag1 2.474 → 2.504", "In1–P2 2.566 → 2.543"], "columns": "atom | place at x = 0, in Å from the defect's middle | move to x = 1, in Å | moments at x = 0 and 1, in μB | Bader charges likewise", "nearest_atoms": ["Ag1 | 0.00 0.00 0.00 | 0.02 -0.06 0.02 | 0.27 0.16 | 0.18 0.17", "P1 | -1.43 1.43 -1.43 | 0.02 0.00 0.02 | 0.04 0.02 | -0.89 -0.88", "P2 | 1.50 -1.50 -1.37 | 0.03 0.06 -0.03 | 0.28 0.07 | -0.78 -0.86", "P3 | 1.50 1.37 1.50 | -0.01 0.01 -0.01 | 0.28 0.30 | -0.77 -0.75", "P4 | -1.38 -1.50 1.50 | -0.02 0.06 0.04 | 0.28 0.08 | -0.77 -0.85", "In1 | 0.02 -2.95 -2.89 | 0.05 0.03 0.02 | 0.02 0.02 | 0.98 0.97", "In2 | 2.95 -0.02 -2.89 | 0.03 -0.04 -0.04 | 0.02 0.00 | 0.97 0.98", "In3 | -2.89 -0.02 2.95 | -0.03 -0.04 0.03 | 0.02 0.00 | 0.97 0.98"]}, "curves_in_HSE06": {"columns": "x | Q in u½Å | the cell's energy in eV above its own minimum, of Ag_In(0) | of Ag_In(-1). Brackets mark a point that the curve leaves out, as one charge's electrons are changing their state there or before it, and a dash one that wasn't obtained.", "points": ["-5.77 | -13.13 | 2.585 | –", "-4.16 | -9.48 | 1.387 | –", "-2.70 | -6.14 | 0.594 | –", "-1.31 | -2.99 | 0.142 | (0.294)", "0.00 | 0.00 | 0.000 | 0.094", "0.25 | 0.57 | 0.005 | 0.053", "0.50 | 1.14 | 0.020 | 0.024", "0.75 | 1.71 | 0.045 | 0.006", "1.00 | 2.28 | 0.079 | 0.000", "2.22 | 5.05 | (0.363) | 0.142", "3.50 | 7.96 | (0.874) | 0.602", "4.80 | 10.94 | – | 1.398", "6.19 | 14.10 | – | 2.592"]}, "host_crystal": {"primitive_cell_Å": ["2.9534 -2.9534 0.0000", "-2.9534 0.0000 -2.9533", "2.9534 2.9534 0.0000"], "supercell_matrix": [[-3, -6, -3], [-3, 0, 3], [-3, 0, -3]], "nearest_image_Å": 17.7, "means_over_directions_in_r²SCAN": {"optical_permittivity": 9.74, "static_permittivity": 12.7, "mean_longitudinal_optical_phonon_meV": 42}, "masses_of_one_band_and_valley_in_HSE06": {"electron": {"density_of_states": 0.081, "harmonic_mean": 0.081}, "hole": {"density_of_states": 0.68, "harmonic_mean": 0.17}}}, "notes_on_the_results": {"notes_with_values_in_HSE06_unless_they_name_another_method": ["In this host bonds that should be equal can come out slightly unequal. "]}, "run_times": ["HSE06 relaxation and search for lower electronic states in our DFT code, 3 runs (216 atoms): 46 to 86 s each on one H100.", "HSE06 in our DFT code: both charges' relaxations, the points of both curves, and the searches for lower electronic states (216 atoms): 581 s on one H100.", "HSE06 relaxation of the perfect supercell, and band edges in the primitive cell, in our DFT code (216 atoms): 14 s on one H100.", "HSE06 electron–phonon couplings with the band edges in our DFT code (216 atoms): 320 s on one H100.", "DD-r²SCAN in our DFT code: both charges' relaxations, the points of both curves, and the searches for lower electronic states (216 atoms): 732 s on one H100.", "DD-r²SCAN relaxation of the perfect supercell, and band edges in the primitive cell, in our DFT code (216 atoms): 22 s on one H100.", "HISS in our DFT code: both charges' relaxations, the points of both curves, and the searches for lower electronic states (216 atoms): 599 s on one H100.", "HISS relaxation of the perfect supercell, and band edges in the primitive cell, in our DFT code (216 atoms): 26 s on one H100.", "r²SCAN in our DFT code: both charges' relaxations, the points of both curves, and the searches for lower electronic states (216 atoms): 3,509 s on 32 vCPUs (AMD EPYC 9755).", "r²SCAN relaxation of the perfect supercell, and band edges in the primitive cell, in our DFT code (216 atoms): 84 s on 32 vCPUs (Intel Xeon)."]}